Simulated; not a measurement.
{"formula": "Rb2CdSnTe4", "space_group": "I-42m", "property": "effective masses", "method": {"name": "r²SCAN+rVV10 without spin–orbit coupling or phonons, as the bare bands' conductivity masses, averaged over each edge's carriers at 300 K", "program": "The DFT code and BoltzTraP2 26.3.1", "known_error": "In our tests against HSE06 with spin–orbit coupling, r²SCAN's mean masses were 8% off for the electrons of 12 semiconductors and 13% off for the holes of nine, which were mostly too light."}, "notes": ["A carrier's mass is the harmonic mean over directions.", "The distance to the next band is the least at one k-point, among the states within 0.1 eV of the edge.", "Spin–orbit coupling on its heavy atoms can change the masses markedly.", "Coordinates of k are in the reciprocal axes of the conventional cell.", "The remaining notes are on the crystal's structure and ground state.", "Without spin–orbit coupling, a narrow gap in r²SCAN+rVV10 of a compound of Sb, Te, Hg or Tl can be too wide as well as too narrow.", "With spin–orbit coupling a gap in r²SCAN+rVV10 is usually too narrow, so it needn't be nearer the real one than the gap without."], "caution": "Some of these results are doubtful; see the notes after them.", "values": {"electron_mass_mₑ": 0.36, "electron_masses_by_direction_mₑ": {"in the ab plane": 0.35, "along c": 0.37}, "electron_density_of_states_mass_mₑ": 0.34, "effective_density_of_conduction_states_at_300_K_per_cm3": 5.1e+18, "conduction_bottom_at": "zone-boundary point k = (1, 0, 0)", "distance_to_the_next_conduction_band_eV": 2.22, "hole_mass_mₑ": 0.89, "hole_masses_by_direction_mₑ": {"in the ab plane": 0.81, "along c": 1.1}, "hole_density_of_states_mass_mₑ": 2.6, "effective_density_of_valence_states_at_300_K_per_cm3": 1e+20, "valence_top_at": "near k = (0.17, 0.17, 0)", "distance_to_the_next_valence_band_eV": 0.0}, "structure": {"cell": {"a": 8.808, "c": 7.396}, "sites": [["Rb", "4c", 0, 0.5, 0], ["Cd", "2a", 0, 0, 0], ["Sn", "2b", 0, 0, 0.5], ["Te", "8i", 0.1719, 0.1719, 0.2606]], "relaxed_in": "r²SCAN+rVV10", "starting_structure": "a calculated one, made by putting other elements into a structure from the Materials Project or the Crystallography Open Database and relaxing it with the learned potential PET-OMat"}, "ground_state": {"method": "r²SCAN+rVV10", "program": "dft", "energy_above_hull_meV_per_atom": 0, "magnetic_order": "none"}, "notes_on_the_results": {"notes": ["With spin–orbit coupling the valence top is at Γ, so the holes' masses may differ from these."]}, "run_times": {"this_property": ["r²SCAN+rVV10 single point with band energies, 2 runs (8 atoms, 32 k-points): 5 s (bands at 1 k-point) and 8 s (bands at 27 k-points) on 4 vCPUs (AMD EPYC).", "r²SCAN+rVV10 single point with band energies, 5 runs (8 atoms, 32 k-points): from 14 s (bands at 247 k-points) to 26 s (bands at 320 k-points) on 16 vCPUs, summing to 98 s.", "BoltzTraP2, band interpolation and Boltzmann transport (8 atoms, 5 bands, 644 irreducible k-points): 13 s on 4 vCPUs (AMD EPYC).", "Together these used 28 vCPU-minutes."]}}